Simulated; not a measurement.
{"formula": "BaSrNi2", "space_group": "Amm2", "property": "plasma frequency and Fermi velocity", "method": {"name": "r²SCAN", "program": "The DFT code and BoltzTraP2 26.3.1", "known_error": "In our tests on 28 metals, its plasma frequencies missed the measured ones by 13% in the median and were mostly too high, most of all in the magnets Fe and FeSn, at 1.7 and 2.6 times the measured."}, "notes": ["BoltzTraP2 interpolated the bands from 424 irreducible k-points. The sums over the Fermi surface are at 300 K, without spin–orbit coupling. The plasma frequency is Drude's, unscreened. All electrons are taken to have one mean free path λ, which isn't calculated. Correlations that make electrons heavier are left out.", "These are the figures of the magnetic order that is given, and can change much with that order."], "caution": "The crystal's structure or ground state is in some doubt; see the notes after the results.", "structure": {"cell": {"a": 4.25, "b": 4.517, "c": 11.561}, "sites": [["Ba", "2a", 0, 0, 0], ["Sr", "2b", 0.5, 0, 0.2762], ["Ni", "2a", 0, 0, 0.6829], ["Ni", "2b", 0.5, 0, 0.6099]], "relaxed_in": "r²SCAN", "starting_structure": "a calculated one from the Alexandria database"}, "values": {"plasma_frequency_eV": 2.35, "rms_fermi_velocity_1e5_m_per_s": 3.33, "resistivity_times_mean_free_path_1e-16_ohm_m2": 31.5, "lowest_plasma_frequency_eV": 2.11, "highest_plasma_frequency_eV": 2.76, "resistivity_times_mean_free_path_along_best_axis_1e-16_ohm_m2": 21.5, "resistivity_times_mean_free_path_along_worst_axis_1e-16_ohm_m2": 43.8}, "ground_state": {"method": "r²SCAN", "program": "dft", "energy_above_hull_meV_per_atom": 108, "magnetic_order": "antiferromagnetic", "kind_of_order_is_decided_in_this_method": false}, "notes_on_the_results": {"notes": ["The plasma frequency is 2.76 eV along a, 2.14 along b and 2.11 along c, with a root mean square of 2.35. On their own k-mesh, these sums have 0.53 states per eV and atom at the Fermi level.", "The resistivity times λ is 21.5 × 10⁻¹⁶ Ω m² along a, 38.3 along c and 43.8 along b, with a harmonic mean of 31.5.", "The remaining notes are on the crystal's structure and ground state.", "The magnetic order is undecided, since the lowest states are too close to rank with confidence. Only some starts reach its moments, and DFT often gives such a metal moments that the real one lacks, so this one's may not be real."]}, "run_times": {"this_property": ["r²SCAN single point with band energies, 5 runs (8 atoms, 972 k-points, spin-polarised): from 48 s (bands at 72 k-points) to 73 s (bands at 320 k-points) on 16 vCPUs (AMD EPYC), summing to 5.2 min.", "BoltzTraP2, band interpolation and Boltzmann transport, 3 runs (8 atoms, 14 bands): from 4 s (72 irreducible k-points) to 6 s (424 irreducible k-points) on 4 vCPUs (AMD EPYC), summing to 15 s.", "Together these used 83 vCPU-minutes."]}}